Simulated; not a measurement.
{"formula": "Pu(SeO3)2", "space_group": "P2_1/c", "property": "a calculation that gave no result", "of": {"calculation": "the phonons' Boltzmann equation", "settings": {"functional": "r2SCAN", "temperature": 300, "grain": 100}}, "method": {"name": "the phonons' Boltzmann equation, for the crystal as relaxed in r²SCAN", "program": "dft"}, "notes": ["The remaining notes are on the crystal's structure and ground state.", "A partly filled 5f shell has several states in r²SCAN, and a calculation can end in one that is up to 0.1 eV per atom above the lowest, with another gap and another ranking of the magnetic orders.", "r²SCAN puts the filled 5f levels of plutonium too high and the empty ones too low, so the real gap may be much wider than r²SCAN's, as it was by 1.5 to 2 eV in our tests of three dioxides.", "r²SCAN can choose the wrong magnetic order, or give one to a crystal that really has none."], "caution": "The crystal's structure or ground state is in some doubt; see the notes after the results.", "structure": {"cell": {"a": 7.027, "b": 10.755, "c": 8.54, "beta": 125.18}, "sites": [["Pu", "4e", 0.2455, 0.0969, 0.4894], ["Se", "4e", 0.1969, 0.7134, 0.9291], ["Se", "4e", 0.2872, 0.0729, 0.0664], ["O", "4e", 0.0127, 0.5998, 0.9188], ["O", "4e", 0.0506, 0.7441, 0.1982], ["O", "4e", 0.165, 0.0981, 0.1874], ["O", "4e", 0.3783, 0.5994, 0.9432], ["O", "4e", 0.4158, 0.2145, 0.0996], ["O", "4e", 0.4713, 0.0155, 0.7833]], "relaxed_in": "r²SCAN", "starting_structure": "a calculated one from the Materials Project"}, "ground_state": {"method": "r²SCAN", "program": "dft", "energy_above_hull_meV_per_atom": 0, "magnetic_order": "ferromagnetic"}, "notes_on_the_results": {"notes": ["The conductivity isn't settled, since in 1 of the first 2 pairs of displaced supercells the electrons settled with other magnetic moments than the crystal's at rest.", "The remaining notes are on the crystal's structure and ground state.", "The ground state's moments on plutonium are the spins alone, without the orbital moments that spin–orbit coupling brings. The real moments on plutonium, and their order, may be quite different, or they may vanish."]}, "run_times": {"this_calculation": ["Drawing of randomly displaced supercells: 3 s on 4 vCPUs (AMD EPYC).", "r²SCAN single point, 3 runs (spin-polarised): from 13 min (108 atoms, 2×2×2 k-mesh) to 82 min (180 atoms, 6 k-points) on 16 vCPUs, summing to 2.0 h.", "r²SCAN single point (180 atoms, 6 k-points, spin-polarised): 12 h on 32 vCPUs (Intel Xeon).", "r²SCAN single point, with its SCF unconverged (180 atoms, 6 k-points, spin-polarised): 4.0 h on 16 vCPUs (Intel Xeon).", "Together these used 491 vCPU-hours."]}}